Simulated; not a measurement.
{"formula": "Mg2Ir3Ga2", "space_group": "R-3m", "property": "Mössbauer parameters", "of": {"nucleus": "193Ir"}, "method": {"name": "r²SCAN", "program": "dft", "known_error": "These runs use's own PAW data, which differ from the ground state's."}, "notes": ["Spin–orbit coupling is left out, which can move the gradients at and beside Ir. In our tests it moved some heavy elements' by next to nothing, and Bi's in Bi₂Se₃ by over half."], "caution": "Some of these results are doubtful; see the notes after them.", "structure": {"cell": {"a": 4.322, "c": 20.533}, "sites": [["Mg", "6c", 0, 0, 0.1306], ["Ir", "3a", 0, 0, 0], ["Ir", "6c", 0, 0, 0.263], ["Ga", "6c", 0, 0, 0.3904]], "relaxed_in": "r²SCAN", "starting_structure": "a calculated one from the Alexandria database"}, "values": {"sites": {"Ir1": {"isomer_shift_mm_per_s": -1.08, "quadrupole_splitting_mm_per_s": 0.19, "Vzz_1e21_V_per_m2": 1.21, "asymmetry": 0, "Vzz_axis": "along c (towards a neighbouring Mg)"}, "Ir2": {"isomer_shift_mm_per_s": 0.08, "quadrupole_splitting_mm_per_s": 2.21, "Vzz_1e21_V_per_m2": 14.3, "asymmetry": 0, "Vzz_axis": "along c (along its bonds to Ga and Mg)"}}, "mean_isomer_shift_mm_per_s": -0.31}, "ground_state": {"method": "r²SCAN", "program": "dft", "energy_above_hull_meV_per_atom": null, "magnetic_order": "none"}, "notes_on_the_results": {"notes": ["The parameters are for atoms at rest. Velocities are for the γ ray of 73 keV. The splitting has the sign of eQVzz, for the ground level's tabulated quadrupole moment Q of +751 mb (Stone, IAEA, INDC(NDS)-0833, 2021). A site's number counts its element's sites in the structure's order.", "At Ir1, a coarser mesh of k-points changes the quadrupole splitting by 0.01 mm/s.", "By Löwdin's projections in the DFT code, Ir1's d orbitals hold 8.18 electrons, and dxy + dx²−y² − (dxz + dyz)/2 − dz² is −0.14, with z along the axis of Vzz; Ir2's d orbitals hold 8.39 electrons, and dxy + dx²−y² − (dxz + dyz)/2 − dz² is −0.11, with z along the axis of Vzz. These counts move charge from anions to cations, so they compare only between sites with like neighbours, and to about 0.03 electron. A positive imbalance makes Vzz more positive, but uneven p orbitals, which aren't counted, often outweigh it.", "The isomer shift is against Ir metal, from the density at the nucleus by a straight line that is fitted to the measured shifts of 7 sites. So few sites make the known error itself unsure, and five of them are complex ions, which we calculated in salts of our own choice.", "The remaining notes are on the crystal's structure and ground state.", "We don't give the energy above the hull, which is in doubt."]}, "run_times": {"this_property": ["r²SCAN single point with electric field gradients (7 atoms, 4,000 k-points): 47 s on 4 vCPUs (Intel Xeon).", "r²SCAN single point with electric field gradients on a coarser k-mesh as a check (7 atoms, 2,048 k-points): 57 s on 4 vCPUs (Intel Xeon).", "r²SCAN single point (7 atoms, 864 k-points): 14 s on 4 vCPUs (AMD EPYC).", "Together these used 7.9 vCPU-minutes."]}}